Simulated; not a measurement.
{"formula": "Pu3I3Cl5", "space_group": "Amm2", "property": "band gap", "method": {"name": "HSE06, without phonons or spin–orbit coupling", "program": "dft", "known_error": "In our tests HSE06 left no gap in two magnets that are measured to have one of about 1 eV or more."}, "notes": ["The calculation keeps the crystal's symmetry, so it could miss a gap that needs orbitals or charges to order, or atoms to pair.", "The remaining notes are on the crystal's structure and ground state.", "The ground state's moments on plutonium are the spins alone, without the orbital moments that spin–orbit coupling brings. The real moments on plutonium, and their order, may be quite different, and in many such metals they vanish.", "DFT can miss strong correlation in the 5f bands of plutonium, so the real states at the Fermi level may be quite different.", "Without a U, r²SCAN+rVV10 can turn an insulating oxide or halide with moments into a metal.", "r²SCAN+rVV10 can give a metal moments that are too large, or that the real one lacks, and can choose the wrong order."], "caution": "Some of these results are doubtful; see the notes after them.", "values": {"band_gap_eV": 0.0}, "structure": {"cell": {"a": 6.174, "b": 14.787, "c": 8.925}, "sites": [["Pu", "2a", 0, 0, 0], ["Pu", "4d", 0, 0.1865, 0.4897], ["I", "2b", 0.5, 0, 0.034], ["I", "4e", 0.5, 0.1955, 0.4839], ["Cl", "2a", 0, 0, 0.4652], ["Cl", "4d", 0, 0.1428, 0.8003], ["Cl", "4d", 0, 0.1548, 0.1741]], "relaxed_in": "r²SCAN+rVV10", "starting_structure": "a calculated one from the Alexandria database"}, "ground_state": {"method": "r²SCAN+rVV10", "program": "dft", "energy_above_hull_meV_per_atom": 85, "band_gap_eV": 0.0, "band_gap_with_spin_orbit_eV": 0.0, "magnetic_order": "ferrimagnetic"}, "notes_on_the_results": {"notes": ["It isn't counted as a half-metal in HSE06: the majority spin has a gap of 0.12 eV, but the Fermi level lies at or beyond its lower edge.", "HSE06's state is the lower of two that were found with the d or f orbitals filled differently, by 2 meV per atom.", "The remaining notes are on the crystal's structure and ground state.", "The crystal's relaxation moved far from the starting structure.", "The crystal's relaxation began in space group P-62m with 11 atoms in the primitive cell, and didn't keep that symmetry.", "A partly filled 5f shell has several states in r²SCAN, and a calculation can end in one that is up to 0.1 eV per atom above the lowest, with another gap and another ranking of the magnetic orders. In our tests, r²SCAN's volumes for metals with moments on plutonium ran from 6% too small to 10% too large. An order of the 5f electrons can distort a crystal far more here than it really does: in our tests it strained a cubic one by 3.5%. In our tests, r²SCAN put plutonium's dihalides, Pu₂Cl₅ and Pu₂Br₅ 50 to 150 meV per atom below mixtures of the metal and the trihalide. That is doubtful, since a study of the phase diagram of Pu and PuCl₃ found no lower chloride (Los Alamos report LADC-5728)."]}, "run_times": {"this_property": ["HSE06 single point with band energies, 2 runs (11 atoms, 54 k-points, bands at 6 k-points, spin-polarised): 32 to 38 min each on 32 vCPUs (Intel Xeon).", "PBEsol+U single point, 3 runs (11 atoms, 9 k-points, spin-polarised): 39 to 66 s each on 4 vCPUs (Intel Xeon), summing to 2.8 min.", "PBEsol+U search for the lowest filling of the orbitals (11 atoms, 9 k-points, spin-polarised, light settings): 12 min on 4 vCPUs (Intel Xeon).", "Together these used 38 vCPU-hours."]}}